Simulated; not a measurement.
{"formula": "C12H17NS2", "space_group": "P2_1", "property": "band gap", "method": {"name": "HSE06, without phonons or spin–orbit coupling, but for the values that name the coupling", "program": "dft", "known_error": ""}, "notes": ["Coordinates of k are in the reciprocal axes of the conventional cell."], "values": {"band_gap_eV": 3.92, "gap_type": "direct", "valence_top_at": "zone-boundary point k = (0.5, 0, −0.5)", "conduction_bottom_at": "zone-boundary point k = (0.5, 0, −0.5)", "least_direct_gap_eV": 3.92, "band_gap_with_spin_orbit_eV": 3.92}, "structure": {"cell": {"a": 8.618, "b": 5.507, "c": 12.647, "beta": 106.24}, "sites": [["C", "2a", 0.0097, 0, 0.3556], ["C", "2a", 0.0046, 0.3124, 0.7364], ["C", "2a", 0.1479, 0.4546, 0.9596], ["C", "2a", 0.2373, 0.4011, 0.5932], ["C", "2a", 0.2522, 0.7902, 0.8625], ["C", "2a", 0.2741, 0.5633, 0.9133], ["C", "2a", 0.3184, 0.6114, 0.5503], ["C", "2a", 0.3573, 0.8708, 0.8046], ["C", "2a", 0.4112, 0.4294, 0.9123], ["C", "2a", 0.4182, 0.3004, 0.2814], ["C", "2a", 0.4827, 0.0112, 0.1447], ["C", "2a", 0.4881, 0.7295, 0.797], ["H", "2a", 0.0121, 0.2552, 0.5275], ["H", "2a", 0.0495, 0.6686, 0.6795], ["H", "2a", 0.073, 0.656, 0.2944], ["H", "2a", 0.1376, 0.0426, 0.3923], ["H", "2a", 0.1284, 0.2465, 0.7659], ["H", "2a", 0.1228, 0.567, 0.0244], ["H", "2a", 0.1466, 0.897, 0.8635], ["H", "2a", 0.1854, 0.2749, 0.9939], ["H", "2a", 0.2752, 0.2321, 0.5624], ["H", "2a", 0.2839, 0.3973, 0.683], ["H", "2a", 0.2795, 0.7869, 0.5744], ["H", "2a", 0.2876, 0.6075, 0.4604], ["H", "2a", 0.2878, 0.2809, 0.245], ["H", "2a", 0.3361, 0.0428, 0.7613], ["H", "2a", 0.3809, 0.8988, 0.1485], ["H", "2a", 0.4324, 0.2557, 0.954], ["H", "2a", 0.4446, 0.4876, 0.3097], ["N", "2a", 0.0604, 0.419, 0.5579], ["S", "2a", 0.0495, 0.932, 0.1441], ["S", "2a", 0.4618, 0.097, 0.4013]], "relaxed_in": "r²SCAN+rVV10", "starting_structure": "a measured one from the Crystallography Open Database"}, "ground_state": {"method": "r²SCAN+rVV10", "program": "dft", "energy_above_hull_meV_per_atom": 135, "band_gap_eV": 3.0, "magnetic_order": "none"}, "notes_on_the_results": {"notes": ["Spin–orbit coupling doesn't change the gap in r²SCAN on this structure, and so is taken not to change HSE06's."]}, "run_times": {"this_property": ["HSE06 single point with band energies (64 atoms, 18 k-points, bands at 6 k-points): 26 s on 32 vCPUs (Intel Xeon).", "r²SCAN single point, 2 runs (64 atoms): 13 s (18 k-points) and 14 s (72 k-points) on 16 vCPUs.", "r²SCAN single point with band energies, 3 runs (64 atoms, 18 k-points): from 10 s (bands at 11 k-points) to 23 s (bands at 57 k-points) on 16 vCPUs (AMD EPYC), summing to 46 s.", "r²SCAN+SOC single point with band energies (64 atoms, 18 k-points, with a search for the band edges over many further k-points): 1.8 min on 16 vCPUs (AMD EPYC).", "Together these used 61 vCPU-minutes.", "Of these, the runs added for a study of the band edges with spin–orbit coupling (methods run: r²SCAN, r²SCAN+SOC) used 47 vCPU-minutes.", "A calculation may also rest on runs that weren't added for it."]}}